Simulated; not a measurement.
{"formula": "HfTiNb14", "space_group": "Cmmm", "property": "orbital make-up of the electronic states", "method": {"name": "r²SCAN, with Löwdin's projections of the states", "program": "our DFT code", "known_error": "In our tests on 61 crystals, our DFT code and VASP agreed within 0.05 eV on a centre and 1 point on a share nine times in ten, but another choice of orbitals often changes a share by 10 to 60% of itself, and typically moves a centre by 0.1 eV, or by 0.3 for an early metal's d and 0.7 for a metal's p."}, "notes": ["Our DFT code projects the states on free atoms' orbitals, made orthogonal by Löwdin's method, and our own script averages over energy, so counts and shares are approximate.", "A shell's centre is the mean energy of the middle 80% of its filled states, over all its element's atoms, and its marks are the means around their 10% and 90% points. Its count includes its share of the bonds, so a formally empty shell has one too.", "Energies are from the Fermi level, and states are counted down to −17 eV. A shell may have gaps between its marks, so its centre is a mean and needn't be a level. Weight in a distant band can pull a mark far out, and the centre too.", "Densities of states are of both spins, and are converged to about 5%, except beside narrow peaks and in dips. Those at the Fermi level are averaged over about 0.1 eV, so beside a steep edge they take in its tail.", "The rest of the states lies in shells that aren't named, such as most elements' outer s, or in no orbital, as between the atoms. Most metals' empty p shells aren't projected on, so their neighbours' counts and shares take in part of that weight.", "These states are calculated without spin–orbit coupling, which would split Hf 5d."], "structure": {"cell": {"a": 6.634, "b": 9.484, "c": 9.253}, "sites": [["Hf", "2a", 0, 0, 0], ["Ti", "2b", 0.5, 0, 0], ["Nb", "2c", 0.5, 0, 0.5], ["Nb", "2d", 0, 0, 0.5], ["Nb", "4e", 0.25, 0.25, 0], ["Nb", "4f", 0.25, 0.25, 0.5], ["Nb", "8n", 0, 0.2502, 0.246], ["Nb", "8o", 0.2532, 0, 0.2597]], "relaxed_in": "r²SCAN", "starting_structure": "a calculated one from the Alexandria database"}, "values": {"filled_shells": {"Hf 5d": {"electrons_per_atom": 3.0, "centre_eV": -1.59, "lower_mark_eV": -3.2, "upper_mark_eV": -0.3}, "Ti 3d": {"electrons_per_atom": 2.7, "centre_eV": -1.17, "lower_mark_eV": -2.8, "upper_mark_eV": -0.2}, "Nb 4d": {"electrons_per_atom": 4.3, "centre_eV": -1.63, "lower_mark_eV": -3.2, "upper_mark_eV": -0.3}}, "states_at_the_fermi_level_per_eV_per_atom": 1.46, "mean_states_per_eV_per_atom_in_ranges_from_the_fermi_level": {"−1.5 to 0 eV": 1.53, "−0.3 to 0 eV": 1.61, "0 to 0.3 eV": 1.22, "0 to 1.5 eV": 0.72}, "shares_at_the_fermi_level_percent": {"Nb 4d": 73, "Ti 3d": 7, "Hf 5d": 5, "the rest": 15}, "states_at_the_fermi_level_per_eV_per_atom_of_its_element": {"Hf 5d": 1.16, "Ti 3d": 1.74, "Nb 4d": 1.21}}, "ground_state": {"method": "r²SCAN", "program": "our DFT code", "energy_above_hull_meV_per_atom": 29, "magnetic_order": "none"}, "notes_on_the_results": {"notes": ["Within 1.5 eV of the Fermi level the density of states, per eV and atom and averaged over about 0.1 eV, is highest (1.85) at −1.45 eV. It stays above half of that from −1.68 to +0.47 eV, which reaches beyond those 1.5 eV. Within 1.5 eV of the Fermi level it is lowest (0.39) at +1.10 eV."]}, "run_times": {"this_property": ["Our DFT code, r²SCAN single point with density of states (16 atoms, 196 k-points, 1,008-point k-mesh for the density of states): 35 s on 16 vCPUs (AMD EPYC)."]}}